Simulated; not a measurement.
{"subject": "2H-MoS₂ with I on 6.25% of the S sites (2.3×10²¹ cm⁻³)", "series": ["Dopants on 6.25% of the S sites of 2H-MoS₂ (2.3×10²¹ cm⁻³)", "I on S in 2H-MoS₂"], "host": {"name": "2H-MoS₂", "space_group": "P6_3/mmc", "conventional_vectors_ang": {"a": [3.173, 0.0, 0.0], "b": [-1.587, 2.748, 0.0], "c": [0.0, 0.0, 12.436]}, "about": "Its lattice was relaxed beforehand in our DFT code, with r²SCAN+rVV10. It's the bulk layered crystal, and not a monolayer. Where the cell has several layers, only one holds a dopant.", "conduction_edge_at": "0.53 of the way from Γ to K", "valence_edge_at": "Γ"}, "cell": {"about": "One neutral dopant in a periodic cell with the undoped lattice, so the dopants form an ordered array, all of them substitutional, with no pairs, clusters or compensating defects. It doesn't show whether so much can be dissolved, or how much of it would be active in a real sample. In particular, one neutral dopant can't form a negative DX centre by taking another's electron.", "formula": "Mo8S15I", "nearest_dopants_apart_ang": 6.3, "vectors_ang": [[3.173, -5.496, 0.0], [-3.173, -5.496, 0.0], [0.0, 0.0, -12.436]]}, "structure": {"method": "r²SCAN+rVV10 in VASP 6.6.1 (our patched build), on a k-mesh of 4×4×4, shifted off Γ, with our own optimiser. PBEsol first relaxed 6 starts with no symmetry in a cell of 72 atoms: the dopant on its site, with its neighbours moved out or in, with a bond broken in either of two ways, and shaken. r²SCAN+rVV10 then relaxed the lowest few there, each with the symmetry that it nearly had, and the best once more with no symmetry and a bond stretched. The lowest, and up to three others that might be lower at this concentration, were then relaxed in this cell. A form with less symmetry is taken only if it's lower by about 0.03 eV. In r²SCAN+rVV10, a dopant whose valence differs from the replaced atom's began with a moment, and unless one is given lost it, or was lower without it. A hybrid's own relaxation, which wasn't run, might trap a carrier that this leaves free.", "site": "S site, beside 3 Mo", "point_group": "3m", "keeps_the_site's_symmetry": true, "dopant's_move_ang": 0.39, "bonds_ang": ["Mo 2.781", "Mo 2.781", "Mo 2.781"], "the_replaced_atom's_bonds_ang": ["Mo 2.405", "Mo 2.405", "Mo 2.405"], "atoms_near_the_dopant_ang": ["I 0.000 0.000 0.000", "Mo 0.000 1.875 2.054", "Mo -1.623 -0.937 2.054", "Mo 1.624 -0.937 2.054"]}, "lattice_strain": {"method": "r²SCAN+rVV10 in VASP 6.6.1 (our patched build): the doped cell's stress, less the undoped cell's and corrected for the plane waves' cutoff and the forces left on its atoms, over the host's stiffness. This is the strain that would free the cell, to first order, averaged over the dopant's orientations. It includes the free carriers' own effect. The bands below are at the undoped lattice, and the gap's further change is the undoped host's under this strain, in r²SCAN+rVV10.", "known_error": "Against measured lattices, for 17 dopants in Si, Ge, diamond, GaAs, GaSb and two oxides, the median error in the strain over the dopants' density was 0.25 Å³, or 9%, with every sign right, which passed our check. In those oxides, Nb's in SrTiO₃ was 1% too large, and Sn's in In₂O₃ 37% too small. It has no layered host.", "mean_linear_strain_percent": 1.259, "by_axis_percent": {"across c": 0.512, "along c": 2.753}, "linear_strain_over_the_dopants'_density_ang3": 5.46, "gap's_further_change_eV": 0.139}, "bands": {"method": "Each method is a self-consistent run in VASP 6.6.1 (our patched build) on the structure above, with a Gaussian smearing of 0.08 eV and no spin–orbit coupling. Our own script unfolds its orbitals by projecting them on the host's Bloch states. A doped cell's band edge is where most of the weight of the host's edge state has gone, so the dopant's own states may lie in the gap beyond it. Where the dopant splits degenerate states, an edge or valley is the mean of those that fold onto one k-point of the cell. Changes are from the same cell with no dopant, and an edge's own shift is against the mean potential at the cores of the host's atoms beyond the dopant's neighbours. A share on an atom is that of the weight within all the atoms' spheres. Carriers count as free where over half of their orbital (or 35%, if that gives a whole number of them) lies on the host's few states nearest the edge, or nearly all on its nearest dozen, and the edge itself holds some. Two filled orbitals that share one such state evenly count as one. The plane waves reach 330 eV, with the PAW files I_GW, Mo_sv and S_GW. The undoped host's Fermi surface for that many carriers comes from fine k-meshes of its primitive cell, in the same method, at 0 K, and gives the rigid bands' values. The unfolded band's shift and slope at 2 pairs of k-points then give the values with the dopant, and those with the same carriers in a uniform background in its place. Those points lie away from the array's Bragg planes, on HSE06's surface for the nearest of 0.5, 1, 2 or 3 carriers in the cell. An ordered array also slows an orbital just by mixing in the host's states that it folds nearby, as a random alloy wouldn't. So the slope is divided by that which the same mixture of up to 14 of the nearest would have in the rigid bands. The Fermi level and the edges keep the array's repulsion between those states, except among nearly level ones, whose mean is taken. The optical mass is ne²/ε₀ωp², with ωp unscreened, so a measured plasma edge lies lower by about √ε∞. It has no enhancement by phonons. None of these functionals has the carriers' dynamical screening, which narrows a real doped crystal's gap, and only the hybrid has part of their exchange. The array folds host states near the conduction edge onto each other, and the dopant's self-consistent potential mixes them. The scattering potential is the root-mean-square matrix element between those that first become nearly level, about 0.02 eV from the edge and 1.14 Å⁻¹ apart, times the cell's volume. Where a second band is nearly level at the same wavevector, the mean includes the element with it too, which may be zero by symmetry. In the Born approximation the rate of scattering between them goes as its square. It isn't a mobility, and says nothing of scattering between other states. It's left out where the dopant mixes them strongly with further levels. Levels are from the doped cell's valence edge, and their ranges are over the k-points that were run. The dopant's own are the states with over a quarter of their weight on it, within the energies that were looked at. For these levels, an edge that isn't well defined is taken as the undoped cell's, aligned by the potential at the cores, or, in a cell with no free carriers or partly filled band, as its lowest empty level, if that is higher.", "known_error": "The masses missed our check against measured plasma energies: for 10 pairs of host and dopant, HSE06's median error was 32%, and the meta-GGAs' 19 to 34%. In HSE06, Mo in In₂O₃ got no mass, and counts as a miss. P in Ge was within 1%, Sn in In₂O₃ about 10% too light, C in GaAs 45% too heavy, and Nb in SrTiO₃ 65% too light. Two labs' masses for Al in ZnO themselves differ by a factor of 1.8. The rise of the absorption edge, or of the Fermi level over the valence edge, missed our check: for 10 donors in oxides and GaN, HSE06's was always above the measured one, by a median of 0.24 eV, or 82%, and the meta-GGAs' by 0.23 to 0.29 eV. It had the right order in 39 of the 41 pairs of one lab's samples that differ by over 0.05 eV. The gap's narrowing by carriers missed our check: for Si in β-Ga₂O₃ and Zn in GaAs, HSE06 gave only about 12% of that inferred from measurements, and the meta-GGAs about 5%. Which of a dopant's carriers are bound, and its own levels, weren't checked against measurements, and one dopant in a cell can't be a mixture of charge states. Mo on 6.25% of In₂O₃'s In sites has no free electrons here in HSE06, though measured Mo-doped films have 2 to 5×10²⁰ cm⁻³. In our tests on F in ZnO and Al in Si, a cutoff of 620 eV with finer grids moved the meta-GGAs' change of gap, Fermi level and mass by at most 1%. For Al in 54 atoms of Si, a finer k-mesh moved HSE06's by 3%, 1% and under 1%. The array's shape matters. For 147 dopants in two shapes of cell, scaled to one concentration, r²SCAN's change of gap differed by a median of 0.012 eV (28% of it), and for one in ten by over 0.04 eV, or more than its own size. Between two shapes of cell, for 120 donors and acceptors in r²SCAN, the dopant's effect on the Fermi level differed by a median of 0.006 eV (2% of its depth), and for one in ten by over 0.04 eV (9%). Its effect on the mass differed by under 4% of the mass for nine in ten. ", "HSE06, a screened hybrid": {"k_mesh": "3×3×3, through Γ", "spin": "It was run without spin.", "outcome": "Each dopant gives 1 free electron to the host's conduction band, or 2.3×10²¹ cm⁻³.", "undoped_gap_eV": 1.489, "conduction_edge": {"note": "It isn't well defined, since the dopant spreads its weight over levels that lie well apart.", "split_between": [{"shift_eV": -0.658, "weight_percent": 24}, {"shift_eV": -0.174, "weight_percent": 53}]}, "valence_edge": {"shift_eV": 0.005, "weight_kept_percent": 93, "on_the_dopant_percent": 0.4}, "next_valleys": [{"band": "conduction", "at": "K", "from_the_edge_when_undoped_eV": 0.002, "change_eV": null}], "free_electrons": {"undoped_in_a_uniform_background": {"gap_change_eV": -0.022, "fermi_level_above_the_conduction_edge_eV": 0.184, "optical_mass_in_electron_masses": 0.767, "unscreened_plasma_energy_eV": 2.04}, "undoped_with_rigid_bands": {"fermi_level_above_the_conduction_edge_eV": 0.186, "optical_mass_in_electron_masses": 0.758, "optical_mass_by_axis": {"across c": 0.634, "along c": 1.24}, "unscreened_plasma_energy_eV": 2.05, "states_at_the_fermi_level_per_eV_cm3": 1.8e+22}}, "impurity_bands_in_the_gap": [{"range_at_its_few_k_points_eV": [0.81, 1.97], "on_the_dopant_percent": 12, "on_its_neighbours_percent": 66, "can_hold_electrons": 2}], "energies_looked_at_eV": [-1.2, 2.8], "notes": ["We couldn't follow the unfolded band at the sampled k-points, where the dopant mixes strongly with it or another band crosses it, so it's given no Fermi level or mass.", "Its k-mesh is too coarse to give a wide band's mean level or filling, and may part one such band into several entries."]}, "r²SCAN, a meta-GGA": {"k_mesh": "6×6×6, shifted off Γ", "spin": "It was started with a moment, and lost it.", "outcome": "The dopant mixes so strongly with the host's conduction band that its electrons are neither clearly free nor clearly bound, so they are given no number, Fermi level or mass.", "undoped_gap_eV": 1.03, "gap_change_eV": -0.22, "conduction_edge": {"shift_eV": -0.21, "weight_kept_percent": 86, "on_the_dopant_percent": 5.1, "split_between": [{"shift_eV": -0.483, "weight_percent": 26}, {"shift_eV": -0.123, "weight_percent": 53}]}, "valence_edge": {"shift_eV": 0.01, "weight_kept_percent": 93, "on_the_dopant_percent": 0.4}, "next_valleys": [{"band": "conduction", "at": "K", "from_the_edge_when_undoped_eV": 0.064, "change_eV": 0.243}], "scattering_potential_for_electrons_eV_ang3": 44.0}, "TASK, a meta-GGA made for band gaps": {"k_mesh": "6×6×6, shifted off Γ", "spin": "It was started with a moment, and lost it.", "outcome": "The dopant mixes so strongly with the host's conduction band that its electrons are neither clearly free nor clearly bound, so they are given no number, Fermi level or mass.", "undoped_gap_eV": 1.225, "gap_change_eV": -0.245, "conduction_edge": {"shift_eV": -0.224, "weight_kept_percent": 85, "on_the_dopant_percent": 5.2, "split_between": [{"shift_eV": -0.53, "weight_percent": 24}, {"shift_eV": -0.132, "weight_percent": 54}]}, "valence_edge": {"shift_eV": 0.021, "weight_kept_percent": 93, "on_the_dopant_percent": 0.4}, "next_valleys": [{"band": "conduction", "at": "K", "from_the_edge_when_undoped_eV": -0.072, "change_eV": 0.269}], "scattering_potential_for_electrons_eV_ang3": 45.0, "notes": ["In this method the undoped conduction band has another state 0.07 eV further into the gap than the edge that is followed, and so a narrower gap than is given."]}, "LAK, a meta-GGA made for gaps and bonding": {"k_mesh": "6×6×6, shifted off Γ", "spin": "It was started with a moment, and lost it.", "outcome": "Each dopant gives 1 free electron to the host's conduction band, or 2.3×10²¹ cm⁻³.", "undoped_gap_eV": 1.08, "gap_change_eV": -0.205, "conduction_edge": {"shift_eV": -0.204, "weight_kept_percent": 86, "on_the_dopant_percent": 5.0, "split_between": [{"shift_eV": -0.47, "weight_percent": 26}, {"shift_eV": -0.119, "weight_percent": 54}]}, "valence_edge": {"shift_eV": 0.001, "weight_kept_percent": 93, "on_the_dopant_percent": 0.4}, "next_valleys": [{"band": "conduction", "at": "K", "from_the_edge_when_undoped_eV": 0.039, "change_eV": 0.233}], "free_electrons": {"undoped_in_a_uniform_background": {"gap_change_eV": -0.004, "fermi_level_above_the_conduction_edge_eV": 0.183, "optical_mass_in_electron_masses": 0.831, "unscreened_plasma_energy_eV": 1.96}, "undoped_with_rigid_bands": {"fermi_level_above_the_conduction_edge_eV": 0.181, "optical_mass_in_electron_masses": 0.84, "optical_mass_by_axis": {"across c": 0.727, "along c": 1.22}, "unscreened_plasma_energy_eV": 1.95, "states_at_the_fermi_level_per_eV_cm3": 2e+22}}, "scattering_potential_for_electrons_eV_ang3": 42.0, "notes": ["We couldn't follow the unfolded band at the sampled k-points, where the dopant mixes strongly with it or another band crosses it, so it's given no Fermi level or mass."]}, "agreement": "The methods that give one agree on the number of free carriers. At the undoped lattice the gap narrows in r²SCAN, TASK and LAK."}, "run_times": ["PBEsol relaxation of a doped cell in VASP, 6 runs (72 atoms): 417 to 1,086 s each on 8 vCPUs (AMD EPYC, Intel Xeon).", "r²SCAN+rVV10 relaxation of a doped cell in VASP, 2 runs (72 atoms): 1,350 to 3,740 s each on 32 vCPUs (Intel Xeon).", "r²SCAN+rVV10 relaxation of a doped cell in VASP, 2 runs (24 atoms): 202 to 454 s each on 16 vCPUs (AMD EPYC, Intel Xeon).", "r²SCAN bands of the doped cell in VASP, 2 runs (24 atoms): 339 to 515 s each on 16 vCPUs (AMD EPYC, Intel Xeon).", "r²SCAN+rVV10 stress of the doped cell in VASP (24 atoms): 1,194 s on 16 vCPUs (Intel Xeon).", "r²SCAN+rVV10 stress of the undoped cell in VASP (24 atoms): 735 s on 8 vCPUs (AMD EPYC).", "r²SCAN bands of the undoped cell in VASP (24 atoms): 287 s on 16 vCPUs (AMD EPYC).", "r²SCAN bands of the undoped cell with carriers in a uniform background in VASP (24 atoms): 208 s on 16 vCPUs (Intel Xeon).", "TASK bands of the doped cell in VASP (24 atoms): 600 s on 16 vCPUs (Intel Xeon).", "TASK bands of the undoped cell in VASP (24 atoms): 285 s on 16 vCPUs (AMD EPYC).", "TASK bands of the undoped cell with carriers in a uniform background in VASP (24 atoms): 189 s on 16 vCPUs (Intel Xeon).", "LAK bands of the doped cell in VASP (24 atoms): 510 s on 16 vCPUs (AMD EPYC).", "LAK bands of the undoped cell in VASP (24 atoms): 234 s on 16 vCPUs (AMD EPYC).", "LAK bands of the undoped cell with carriers in a uniform background in VASP (24 atoms): 266 s on 16 vCPUs (AMD EPYC).", "HSE06 bands of the doped cell in VASP (24 atoms): 1,415 s on 32 vCPUs (AMD EPYC).", "HSE06 bands of the undoped cell in VASP (24 atoms): 1,545 s on 32 vCPUs (AMD EPYC).", "HSE06 bands of the undoped cell with carriers in a uniform background in VASP (24 atoms): 2,153 s on 32 vCPUs (AMD EPYC)."]}